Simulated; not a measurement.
{"formula": "Mn2Pd4InSn", "space_group": "R-3m", "property": "magnetic ground state among collinear orders", "method": {"name": "r²SCAN", "program": "dft", "known_error": "On metals of V to Ni other than oxides and halides in our tests, it told rightly whether a magnet has a net moment or is an antiferromagnet in 82 of 96, made strong magnets' net moments 14% too large on average, and gave moments to 13 of 22 that have no magnetic order. Its competing phases and elements may have used any of our builds. Put on one zero, their energies agreed within 0.13 meV per atom in nine of ten, but about one magnetic run in fifty ended in another state."}, "notes": ["The moments are spins alone, and a site's is that within a sphere whose radius is about 0.4 of its atom's shortest bond.", "A label such as Pd1 counts that element's sites, in the structure's order.", "The values with spin–orbit coupling rest on a further run, with no atom moved and the spins started along c. All the others leave it out.", "Moments that are too large can reverse the polarisation's sign, as they do in iron.", "In our tests r²SCAN made most magnetic metals' net moments too large, a few by over half. A weak moment can be several times too large, and even a large one may not be real."], "caution": "Some of these results are doubtful; see the notes after them.", "values": {"magnetic_order": "ferromagnetic", "kind_of_order_is_decided_in_this_method": true, "net_moment_μB_per_formula_unit": 8.87, "magnetisation_T": 0.79, "site_moments_μB": {"Mn": 4.21, "Pd1": 0.08, "Pd2": 0.11, "Sn": -0.04}, "spin_polarisation_at_fermi_level_percent": -8, "with_spin_orbit": {"sizes_of_spin_moments_μB": {"Mn": 4.2}, "net_spin_moment_μB_per_formula_unit": 8.8}, "without_it_on_the_same_k_points": {"sizes_of_spin_moments_μB": {"Mn": 4.21}, "net_spin_moment_μB_per_formula_unit": 8.81}, "list_of_orders": [{"order": "parallel spins", "energy_meV_per_magnetic_atom": 0}, {"order": "spins opposed in 1/3 of the Mn–Mn pairs at 4.48 Å and 1/3 at 4.55 Å", "energy_meV_per_magnetic_atom": 28}, {"order": "spins opposed in all of the Mn–Mn pairs at 4.48 Å and all at 4.55 Å", "energy_meV_per_magnetic_atom": 29}, {"order": "spins opposed in all of the Mn–Mn pairs at 4.48 Å and none at 4.55 Å", "energy_meV_per_magnetic_atom": 34}]}, "structure": {"cell": {"a": 4.514, "c": 22.113}, "sites": [["Mn", "6c", 0, 0, 0.251], ["Pd", "6c", 0, 0, 0.1258], ["Pd", "6c", 0, 0, 0.3756], ["In", "3a", 0, 0, 0], ["Sn", "3b", 0, 0, 0.5]], "relaxed_in": "r²SCAN", "starting_structure": "a calculated one from the Materials Project"}, "ground_state": {"method": "r²SCAN", "program": "dft", "energy_above_hull_meV_per_atom": 0}, "notes_on_the_results": {"notes": ["By their coarse meshes of k-points, the list's energies can be several meV off.", "The polarisation is averaged over about 0.1 eV, and is negative since it favours the minority spin.", "This is the lowest state found from nine collinear starts. The list's distances and energies, per Mn, are from rougher runs with fewer k-points, on the structure relaxed from parallel spins. With the two compared states relaxed and with the full k-points, the best other state lies 14.0 meV per Mn higher. The list leaves out further states, from +39 up."]}}